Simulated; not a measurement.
{"material": "amorphous Ta₉₃W₇ oxide", "family": "optical oxide films and glasses", "design": {"base": "Ta", "second": "W", "second_percent": 7, "third": null, "third_percent": 0, "fourth": null, "fourth_percent": 0}, "nominal_atomic_percent": {"O": 71.71, "Ta": 26.31, "W": 1.98}, "method": "One cell of this glass, which learned potentials quenched from the melt and DFT then relaxed. One cell's values scatter about the glass's. Springs kept the hot anions from pairing. So fast a quench leaves more disorder than a real glass has, and the composition may really crystallise or unmix. VASP then calculated the cells in r²SCAN+rVV10 at one k-point, without spin. A cell counts as relaxed if no force is over 0.15 eV/Å. A learned potential proposes how the ions follow a strain or a field, and directions in which it slides are pinned. That can leave one cell's modulus a fifth too high. The moduli are Voigt's averages, an upper bound. Neighbours are counted within 1.32 times the cation's usual distance to its three nearest anions, and their means are over the cations. The mean bond length averages each kind of bond's median. The formation energy is from the elements' crystals and molecules, whose runs had their own cutoff and k-meshes, with no correction. The electrons' responses are plain r²SCAN's. The spectrum is of independent electrons on a finer mesh, with the empty bands raised by HSE06's shift. Tauc's line is fitted where α is 30,000 to 200,000 per cm, and no gap is given where it ends well below the cells' lowest transitions. The index is at 633 nm, from ε∞ in a finite field, with that spectrum's dispersion.", "check_against_measurements": {"summary": "Against measurements on dense films and bulk glasses of oxides and oxynitrides, this method's mean error, and its root-mean-square error in a change, were: density 1% low and 5% (45 cases); Young's modulus 18% low and 21% (29 cases); index 1% high and 3% (34 cases); dielectric constant κ 3% low and 37% (76 cases); Tauc gap 13% low and 23% (31 cases, and 1 with no value). Over amorphous materials of all sorts, they were 1% high and 2% for 50 bond lengths, and 1% high and 13% for 53 coordination numbers. No formation energy or thermal conductivity was compared.", "properties": {"density": {"bar": "met", "least_change_taken_as_resolved": "12%"}, "Young's modulus": {"bar": "missed, with an error in a change of 21% (23% among films), against a bar of 11% and 64% for predicting no change", "least_change_taken_as_resolved": "26%"}, "refractive index": {"bar": "missed, with an error in a change of 4.1% among films, against a bar of 3.5% and 19% for predicting no change", "least_change_taken_as_resolved": "7%"}, "dielectric constant κ": {"bar": "missed, with an error in a change of 37% (45% among films), against a bar of 15% and 90% for predicting no change", "least_change_taken_as_resolved": "57%"}, "Tauc gap": {"bar": "missed, with an error in a change of 23%, against a bar of 9% and 39% for predicting no change", "least_change_taken_as_resolved": "26%"}, "mean bond length": {"bar": "missed, with an error in a change of 2.7% among films, against a bar of 2% and 22% for predicting no change", "least_change_taken_as_resolved": "4%"}, "mean coordination number": {"bar": "missed, with an error in a change of 13% (15% among films), against a bar of 10% and 69% for predicting no change", "least_change_taken_as_resolved": "17%"}}}, "atoms_in_the_cell": {"O": 71, "Ta": 26, "W": 2}, "density_g_per_cm3": 7.249, "youngs_modulus_gpa": 74.177, "mean_coordination": 5.393, "mean_bond_length_angstrom": 1.937, "formation_energy_ev_per_atom": -2.96, "static_dielectric_constant": 20.918, "refractive_index": 2.094, "tauc_gap_ev": 4.508, "bulk_modulus_gpa": 56.415, "shear_modulus_gpa": 28.956, "electronic_dielectric_constant": 4.196, "hse06_gap_between_levels_at_gamma_ev": 4.648, "failures": [], "structure_from_the_learned_potential": {"cubic_cell_side_angstrom": 11.28, "positions_angstrom": {"O": [[2.341, 1.149, 11.018], [6.094, 2.713, 1.682], [7.511, 10.753, 11.099], [8.844, 10.447, 6.11], [1.788, 1.953, 8.219], [6.577, 7.794, 11.277], [0.365, 10.404, 6.262], [8.958, 1.02, 1.734], [3.041, 4.081, 8.554], [8.722, 3.229, 8.078], [3.41, 2.397, 2.322], [10.652, 5.052, 11.033], [10.064, 11.183, 3.807], [10.106, 7.999, 6.278], [5.188, 4.791, 6.72], [2.901, 11.039, 7.324], [9.184, 5.919, 8.669], [9.562, 2.582, 10.376], [0.325, 2.932, 6.003], [0.554, 1.216, 1.954], [5.51, 5.304, 0.952], [3.808, 6.801, 8.708], [7.844, 5.001, 2.523], [3.035, 3.084, 5.897], [5.724, 4.546, 9.503], [0.045, 7.908, 8.968], [0.064, 8.706, 3.836], [3.12, 10.598, 1.555], [4.492, 9.126, 7.19], [8.973, 7.099, 1.335], [2.432, 8.573, 10.469], [10.673, 1.237, 7.667], [4.463, 0.395, 3.668], [8.643, 8.94, 8.574], [3.013, 9.429, 4.509], [1.719, 3.481, 10.95], [6.545, 6.785, 8.173], [1.173, 10.65, 9.368], [5.542, 9.93, 1.477], [8.276, 0.329, 8.543], [4.342, 3.092, 10.991], [6.976, 2.103, 10.456], [2.174, 5.343, 6.242], [7.752, 4.826, 11.094], [8.909, 1.709, 5.629], [7.055, 8.595, 6.25], [9.796, 9.41, 1.741], [1.936, 8.019, 7.179], [6.01, 0.031, 7.002], [2.966, 5.884, 0.849], [11.232, 4.034, 8.336], [6.22, 9.775, 8.964], [9.49, 4.317, 5.832], [0.777, 10.101, 0.768], [6.199, 6.989, 2.695], [1.528, 5.915, 9.91], [4.349, 1.368, 8.875], [7.531, 6.092, 4.922], [4.23, 6.812, 5.481], [3.561, 5.297, 3.488], [3.721, 8.059, 2.323], [6.933, 1.314, 3.754], [9.323, 3.147, 3.488], [10.18, 6.171, 3.61], [5.682, 9.173, 4.06], [8.692, 8.563, 3.964], [5.107, 3.466, 4.418], [0.506, 6.952, 1.411], [4.281, 10.33, 10.242], [10.108, 0.065, 10.888], [1.078, 4.053, 1.953]], "Ta": [[1.079, 0.181, 7.761], [7.355, 6.229, 1.131], [4.629, 10.862, 8.22], [3.85, 4.753, 5.319], [7.493, 10.113, 7.398], [9.807, 4.272, 9.556], [3.352, 8.365, 6.003], [3.108, 2.578, 9.685], [7.056, 7.913, 4.482], [8.509, 0.932, 10.239], [10.505, 11.084, 1.404], [10.439, 7.728, 2.446], [1.967, 7.479, 9.087], [6.173, 3.576, 11.257], [9.757, 7.599, 8.059], [8.883, 4.98, 4.133], [8.771, 1.397, 3.585], [1.148, 5.345, 0.499], [4.249, 9.889, 3.004], [4.29, 6.329, 2.118], [1.835, 2.41, 1.354], [2.359, 10.439, 11.151], [10.324, 9.68, 5.145], [1.671, 3.709, 7.088], [6.084, 9.582, 11.01], [5.193, 2.079, 3.217]], "W": [[9.838, 2.678, 6.778], [5.228, 5.726, 8.289]]}}, "structure_relaxed_by_dft": {"cubic_cell_side_angstrom": 11.246, "positions_angstrom": {"O": [[2.322, 1.133, 10.976], [6.1, 2.687, 1.708], [7.506, 10.688, 11.087], [8.8, 10.448, 6.043], [1.768, 1.962, 8.218], [6.515, 7.753, 11.24], [0.341, 10.371, 6.247], [8.924, 1.047, 1.706], [3.065, 4.077, 8.514], [8.641, 3.236, 8.07], [3.424, 2.377, 2.345], [10.624, 5.047, 11.0], [10.045, 11.136, 3.748], [10.083, 7.961, 6.233], [5.165, 4.77, 6.706], [2.884, 11.023, 7.303], [9.129, 5.914, 8.643], [9.551, 2.57, 10.369], [0.345, 2.883, 5.977], [0.558, 1.217, 1.957], [5.526, 5.259, 0.942], [3.822, 6.799, 8.693], [7.857, 5.014, 2.496], [3.017, 3.079, 5.88], [5.698, 4.512, 9.494], [0.045, 7.898, 8.916], [0.062, 8.699, 3.775], [3.084, 10.586, 1.56], [4.476, 9.113, 7.181], [8.998, 7.045, 1.23], [2.409, 8.523, 10.454], [10.632, 1.247, 7.679], [4.452, 0.379, 3.703], [8.637, 8.956, 8.555], [2.928, 9.422, 4.487], [1.714, 3.466, 10.904], [6.562, 6.756, 8.154], [1.15, 10.608, 9.352], [5.512, 9.905, 1.498], [8.262, 0.348, 8.538], [4.318, 3.056, 11.005], [6.954, 2.057, 10.454], [2.16, 5.347, 6.227], [7.767, 4.779, 11.022], [8.914, 1.737, 5.616], [7.033, 8.58, 6.266], [9.694, 9.37, 1.723], [1.944, 7.955, 7.113], [6.001, 0.053, 6.971], [3.0, 5.853, 0.785], [11.135, 4.014, 8.28], [6.205, 9.779, 8.948], [9.526, 4.337, 5.816], [0.76, 10.024, 0.826], [6.187, 6.97, 2.66], [1.522, 5.867, 9.814], [4.355, 1.376, 8.86], [7.508, 6.063, 4.926], [4.257, 6.797, 5.439], [3.526, 5.284, 3.463], [3.678, 8.023, 2.314], [6.921, 1.271, 3.782], [9.282, 3.156, 3.484], [10.17, 6.174, 3.551], [5.581, 9.097, 4.096], [8.622, 8.559, 3.977], [5.124, 3.477, 4.417], [0.554, 6.955, 1.341], [4.242, 10.291, 10.224], [10.113, 0.048, 10.876], [1.104, 4.056, 1.939]], "Ta": [[1.058, 0.187, 7.74], [7.349, 6.212, 1.096], [4.626, 10.838, 8.199], [3.835, 4.745, 5.296], [7.498, 10.129, 7.381], [9.709, 4.273, 9.563], [3.359, 8.354, 5.958], [3.1, 2.575, 9.651], [6.997, 7.882, 4.505], [8.513, 0.911, 10.257], [10.468, 11.038, 1.456], [10.435, 7.703, 2.367], [1.958, 7.453, 9.032], [6.151, 3.539, 11.241], [9.708, 7.582, 8.027], [8.874, 4.986, 4.121], [8.752, 1.393, 3.584], [1.177, 5.316, 0.46], [4.184, 9.865, 2.998], [4.287, 6.309, 2.099], [1.854, 2.391, 1.356], [2.311, 10.387, 11.111], [10.284, 9.618, 5.116], [1.648, 3.713, 7.071], [6.047, 9.558, 10.99], [5.187, 2.063, 3.242]], "W": [[9.818, 2.713, 6.796], [5.227, 5.705, 8.274]]}}, "run_times": ["melt and quench on the learned potential PET-MAD-S 1.6 (with VASP's single points, to correct its pressure), 6 runs (99 atoms): 5,469 to 10,273 s each on 4 vCPUs (AMD EPYC).", "r²SCAN+rVV10 relaxation in VASP, 6 runs (99 atoms): 626 to 1,846 s each on 16 vCPUs (AMD EPYC).", "r²SCAN response to a field in VASP, 4 runs (99 atoms): 2,292 to 5,263 s each on 16 vCPUs (AMD EPYC).", "r²SCAN+rVV10 force constants in VASP, 4 runs (99 atoms): 601 to 1,200 s each on 16 vCPUs (AMD EPYC, Intel Xeon).", "r²SCAN+rVV10 elastic constants in VASP, 6 runs (99 atoms): 913 to 1,977 s each on 16 vCPUs (AMD EPYC, Intel Xeon).", "HSE06 levels in VASP, 4 runs (99 atoms): 262 to 434 s each on 16 vCPUs (AMD EPYC, Intel Xeon).", "r²SCAN optical spectrum in VASP, 4 runs (99 atoms): 695 to 904 s each on 16 vCPUs (AMD EPYC).", "r²SCAN response to a field in VASP (again, by damped steps, as the Born charges had missed their sum rule) (99 atoms): 6,047 s on 16 vCPUs (AMD EPYC)."]}